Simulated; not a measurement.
{"formula": "BaPdS2", "space_group": "Cmcm", "property": "band gap", "method": {"name": "HSE06, without phonons or spin–orbit coupling, but for the values that name the coupling", "program": "dft", "known_error": "In our tests on nine compounds of Pd, Pt or Ir without moments, none an oxide, fluoride or chloride, HSE06 missed the measured gap by 0.3 eV on average, either way."}, "values": {"band_gap_eV": 1.19, "gap_type": "direct", "valence_top_at": "Γ", "conduction_bottom_at": "Γ", "least_direct_gap_eV": 1.19, "band_gap_with_spin_orbit_eV": 1.19}, "structure": {"cell": {"a": 6.783, "b": 10.661, "c": 5.6}, "sites": [["Ba", "4c", 0, 0.3497, 0.25], ["Pd", "4a", 0, 0, 0], ["S", "8g", 0.2373, 0.0965, 0.25]], "relaxed_in": "r²SCAN+rVV10", "starting_structure": "a calculated one from the Materials Project"}, "ground_state": {"method": "r²SCAN+rVV10", "program": "dft", "energy_above_hull_meV_per_atom": 15, "band_gap_eV": 0.32, "magnetic_order": "none"}, "notes_on_the_results": {"notes": ["Spin–orbit coupling doesn't change the gap in r²SCAN on this structure, and so is taken not to change HSE06's."]}, "run_times": {"this_property": ["HSE06 single point with band energies (8 atoms, 105 k-points, bands at 1 k-point): 47 s on 16 vCPUs (AMD EPYC).", "r²SCAN single point, 2 runs (8 atoms): 3 s (48 k-points) and 5 s (192 k-points) on 4 vCPUs (AMD EPYC).", "r²SCAN single point with band energies, 2 runs (8 atoms, 120 k-points): 4 s (bands at 4 k-points) and 14 s (bands at 108 k-points) on 4 vCPUs.", "r²SCAN+SOC single point with band energies (8 atoms, 72 k-points, with a search for the band edges): 58 s on 16 vCPUs (AMD EPYC).", "Together these used 30 vCPU-minutes.", "Of these, the runs added for a study of the band edges with spin–orbit coupling used 17 vCPU-minutes."]}}